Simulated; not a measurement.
{"formula": "RbCdF3", "space_group": "Pm-3m", "property": "Seebeck coefficient against doping and temperature", "of": {"carriers": "electrons"}, "method": {"name": "Boltzmann equation at a constant relaxation time, on HSE06's bands with spin–orbit coupling, as our own script fitted them to its levels and r²SCAN's", "program": "The DFT code and BoltzTraP2 26.3.1", "known_error": "In our only tests with gaps over 1 eV in r²SCAN, on three oxides and TiCoSb, whose gaps reach 2.2 eV, it fell short of all 14 measured coefficients, typically by a third."}, "notes": ["BoltzTraP2 interpolated the bands from 153 k-points that symmetry leaves distinct, and misses further points near the edges by about 1 meV.", "Each mass is that of one parabolic band with as many electrons and the same conductivity or Seebeck coefficient.", "While one sign of carrier conducts, the coefficient depends on how the relaxation time changes with energy, and not on its length. The second set of values has scattering in proportion to the density of states, which in doped crystals missed measurements by more, nearly always falling short, and sometimes had the wrong sign.", "The highest power factor is sought among the dopings of 10¹⁷ to 10²¹ per cm³ that give the coefficient the carriers' own sign, and leave the Fermi level within 0.5 eV of the gap.", "Doping only moves the Fermi level in the static crystal's bands, which is crude at 10²¹ per cm³. Phonon drag and polarons are left out, and whether the crystal can be so doped or so heated isn't calculated.", "The remaining notes are on the crystal's structure and ground state.", "The gap of a halide in r²SCAN is typically 25 to 35% too narrow, by our tests."], "caution": "Some of these results are doubtful; see the notes after them.", "values": {"net_doping_per_cm3": [1e+18, 1e+19, 1e+20, 1e+21], "seebeck_coefficient_microvolt_per_K": {"300 K": [-390, -200, -61, null], "600 K": [-479, -284, -113, null], "900 K": [-532, -336, -154, null]}, "seebeck_coefficient_with_scattering_by_density_of_states_microvolt_per_K": {"300 K": [-342, -159, -41, null], "600 K": [-432, -240, -81, null], "900 K": [-485, -290, -115, null]}, "conductivity_over_relaxation_time_1e18_per_ohm_m_s": {"300 K": [0.063, 0.62, 6.1, null], "600 K": [0.062, 0.62, 6.0, null], "900 K": [0.061, 0.61, 6.0, null]}, "fermi_level_above_the_conduction_band_bottom_eV": {"300 K": [-0.05, 0.02, 0.17, null], "600 K": [-0.16, -0.03, 0.16, null], "900 K": [-0.29, -0.1, 0.14, null]}, "conductivity_mass_in_electron_masses": {"300 K": [0.45, 0.45, 0.46, null], "600 K": [0.46, 0.46, 0.47, null], "900 K": [0.46, 0.46, 0.47, null]}, "seebeck_mass_in_electron_masses": {"300 K": [0.45, 0.45, 0.45, null], "600 K": [0.45, 0.45, 0.45, null], "900 K": [0.45, 0.45, 0.45, null]}, "highest_power_factor_over_relaxation_time_1e10_W_per_m_K2_s": {"300 K": 2.8, "600 K": 7.8, "900 K": 14}, "doping_at_that_power_factor_per_cm3": {"300 K": 3e+19, "600 K": 8e+19, "900 K": 1e+20}, "seebeck_coefficient_at_that_power_factor_microvolt_per_K": {"300 K": -129, "600 K": -130, "900 K": -133}, "gap_of_these_bands_eV": 5.22}, "structure": {"cell": {"a": 4.415}, "sites": [["Rb", "1a", 0, 0, 0], ["Cd", "1b", 0.5, 0.5, 0.5], ["F", "3c", 0, 0.5, 0.5]], "relaxed_in": "r²SCAN", "starting_structure": "a calculated one from the Materials Project"}, "ground_state": {"method": "r²SCAN", "program": "dft", "energy_above_hull_meV_per_atom": 0, "magnetic_order": "none"}, "notes_on_the_results": {"notes": ["The bands are r²SCAN's, corrected by a fit to HSE06's own levels at 56 k-points. Near the edges the fit misses a point that is left out of it by about 1 meV, on average.", "The bands have a gap of 5.22 eV, against a gap of 3.95 eV in r²SCAN with spin–orbit coupling.", "Within 0.3 eV of their bottom, the conduction bands have minima at Γ (one valley).", "A null Seebeck coefficient at one doping is where the Fermi level would lie over 0.5 eV beyond the gap, which wasn't calculated."]}, "run_times": {"this_property": ["r²SCAN+SOC single point with band energies, 3 runs (5 atoms, 5×5×5 k-mesh): from 7 s (bands at 8 k-points) to 16 s (bands at 77 k-points) on 4 vCPUs (Intel Xeon), summing to 32 s.", "r²SCAN+SOC single point with band energies (5 atoms, 5×5×5 k-mesh, bands at 88 k-points): 7 s on 16 vCPUs (AMD EPYC).", "Gaussian-process model of a hybrid's correction to the bands, 3 runs: 1 to 2 s each on 4 vCPUs (AMD EPYC), summing to 4 s.", "HSE06+SOC single point with band energies, 2 runs (5 atoms, 54 k-points, light settings): 11 s (bands at 20 k-points) and 18 s (bands at 28 k-points) on 16 vCPUs (AMD EPYC).", "BoltzTraP2, band interpolation and Boltzmann transport (5 atoms, 3 bands, 153 irreducible k-points): 5 s on 4 vCPUs (AMD EPYC).", "BoltzTraP2, band interpolation and search for valleys (5 atoms, 3 bands, 153 irreducible k-points): 3 s on 4 vCPUs (AMD EPYC).", "Together these used 13 vCPU-minutes."]}}